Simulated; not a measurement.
{"formula": "MgRh2Si", "space_group": "Fm-3m", "property": "plasma frequency and Fermi velocity", "method": {"name": "r²SCAN", "program": "The DFT code and BoltzTraP2 26.3.1", "known_error": "In our tests on 28 metals, its plasma frequencies missed the measured ones by 13% in the median and were mostly too high, most of all in the magnets Fe and FeSn, at 1.7 and 2.6 times the measured."}, "notes": ["BoltzTraP2 interpolated the bands from 145 irreducible k-points. The sums over the Fermi surface are at 300 K, without spin–orbit coupling. The plasma frequency is Drude's, unscreened. All electrons are taken to have one mean free path λ, which isn't calculated. Correlations that make electrons heavier are left out."], "structure": {"cell": {"a": 5.951}, "sites": [["Mg", "4a", 0, 0, 0], ["Rh", "8c", 0.25, 0.25, 0.25], ["Si", "4b", 0.5, 0.5, 0.5]], "relaxed_in": "r²SCAN", "starting_structure": "a calculated one from the Materials Project"}, "values": {"plasma_frequency_eV": 4.72, "rms_fermi_velocity_1e5_m_per_s": 7.03, "resistivity_times_mean_free_path_1e-16_ohm_m2": 17.7}, "ground_state": {"method": "r²SCAN", "program": "dft", "energy_above_hull_meV_per_atom": 0, "magnetic_order": "none"}, "notes_on_the_results": {"notes": ["On their own k-mesh, these sums have 0.23 states per eV and atom at the Fermi level."]}, "run_times": {"this_property": ["r²SCAN single point with band energies, 3 runs (4 atoms, 1,024 k-points): from 5 s (bands at 56 k-points) to 9 s (bands at 320 k-points) on 4 vCPUs (AMD EPYC), summing to 21 s.", "BoltzTraP2, band interpolation and Boltzmann transport, 2 runs (4 atoms, 5 bands): 11 s (56 irreducible k-points) and 11 s (145 irreducible k-points) on 4 vCPUs (AMD EPYC).", "Together these used 2.9 vCPU-minutes."]}}